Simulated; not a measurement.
{"formula": "Mo3Te2Se4", "space_group": "P3m1", "property": "electronic permittivity and Born charges", "method": {"name": "HSE06 perturbation theory, with the ions held, on the structure from r²SCAN+rVV10", "program": "dft", "known_error": "In our tests of HSE06 on 19 crystals without moments, the electronic permittivity was typically 2% from the measured one, and at worst 35% too low."}, "notes": ["The indices and the reflectance, at normal incidence, hold well below the gap and above the vibrations, and the polarisability is by Clausius and Mossotti's relation. A single permittivity is a mean over directions, and the single index and the reflectance follow from the mean electronic permittivity. The principal indices are listed lowest first, and the birefringence is their spread.", "Tensors have x along a and y in the plane of a and b, and a Born tensor is that of the atom at its site's listed position, with a row for each direction of the field. An element's sites are numbered in the structure's order.", "The structure's stability wasn't tested in HSE06.", "The values leave out spin–orbit coupling.", "The remaining notes are on the crystal's structure and ground state.", "Without spin–orbit coupling, a narrow gap in r²SCAN+rVV10 of a compound of Sb, Te, Hg or Tl can be too wide as well as too narrow."], "caution": "Some of these results are doubtful; see the notes after them.", "values": {"electronic_permittivity": 13.0, "refractive_index": 3.61, "principal_refractive_indices": [2.458, 4.068, 4.068], "birefringence": 1.609, "reflectance_below_the_gap": 0.321, "electronic_polarisability_Å3_per_formula_unit": 39.4, "electronic_permittivity_tensor": [[16.5, 0, 0], [0, 16.5, 0], [0, 0, 6.04]], "born_charges_e": [{"site": "Mo1", "mean": -2.48, "tensor": [[-3.32, 0, 0], [0, -3.32, 0], [0, 0, -0.8]]}, {"site": "Mo2", "mean": -1.4, "tensor": [[-1.73, 0, 0], [0, -1.73, 0], [0, 0, -0.75]]}, {"site": "Mo3", "mean": -1.43, "tensor": [[-1.74, 0, 0], [0, -1.74, 0], [0, 0, -0.82]]}, {"site": "Te1", "mean": 1.23, "tensor": [[1.65, 0, 0], [0, 1.65, 0], [0, 0, 0.39]]}, {"site": "Te2", "mean": 1.23, "tensor": [[1.66, 0, 0], [0, 1.66, 0], [0, 0, 0.35]]}, {"site": "Se1", "mean": 0.71, "tensor": [[0.87, 0, 0], [0, 0.87, 0], [0, 0, 0.4]]}, {"site": "Se2", "mean": 0.73, "tensor": [[0.87, 0, 0], [0, 0.87, 0], [0, 0, 0.45]]}, {"site": "Se3", "mean": 0.7, "tensor": [[0.86, 0, 0], [0, 0.86, 0], [0, 0, 0.39]]}, {"site": "Se4", "mean": 0.71, "tensor": [[0.87, 0, 0], [0, 0.87, 0], [0, 0, 0.39]]}]}, "structure": {"cell": {"a": 3.378, "c": 20.849}, "sites": [["Mo", "1a", 0, 0, 0], ["Mo", "1a", 0, 0, 0.3601], ["Mo", "1b", "1/3", "2/3", 0.6709], ["Te", "1b", "1/3", "2/3", 0.0891], ["Te", "1b", "1/3", "2/3", 0.9109], ["Se", "1a", 0, 0, 0.5925], ["Se", "1a", 0, 0, 0.7493], ["Se", "1b", "1/3", "2/3", 0.2817], ["Se", "1b", "1/3", "2/3", 0.4384]], "relaxed_in": "r²SCAN+rVV10", "starting_structure": "a calculated one from the Alexandria database"}, "ground_state": {"method": "r²SCAN+rVV10", "program": "dft", "energy_above_hull_meV_per_atom": 37, "magnetic_order": "none"}, "notes_on_the_results": {"notes": ["Where the gap without exact exchange is narrow or closed, as it is here, HSE06's electronic permittivity can be far off.", "The remaining notes are on the crystal's structure and ground state.", "In a separate calculation of its elastic constants at 0 K, a strain lowered the structure's energy, so it came out mechanically unstable. These values are for it undistorted."]}, "run_times": {"this_property": ["HSE06 single point (9 atoms, 98 k-points): 56 s on 16 vCPUs (Intel Xeon).", "HSE06 DFPT permittivity and Born charges with their ground state (9 atoms, 98 k-points, further k-points of its own for the field's response): 3.4 min on 32 vCPUs (Intel Xeon).", "Together these used 2.0 vCPU-hours."]}}